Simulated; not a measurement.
{"formula": "Sc2MgTiN", "space_group": "P4/mmm", "property": "plasma frequency and Fermi velocity", "method": {"name": "r²SCAN", "program": "The DFT code and BoltzTraP2 26.3.1", "known_error": "In our tests on 28 metals, its plasma frequencies missed the measured ones by 13% in the median and were mostly too high, most of all in the magnets Fe and FeSn, at 1.7 and 2.6 times the measured."}, "notes": ["BoltzTraP2 interpolated the bands from 231 irreducible k-points. The sums over the Fermi surface are at 300 K, without spin–orbit coupling. The plasma frequency is Drude's, unscreened. All electrons are taken to have one mean free path λ, which isn't calculated. Correlations that make electrons heavier are left out."], "structure": {"cell": {"a": 4.489, "c": 4.215}, "sites": [["Sc", "2e", 0, 0.5, 0.5], ["Mg", "1a", 0, 0, 0], ["Ti", "1c", 0.5, 0.5, 0], ["N", "1d", 0.5, 0.5, 0.5]], "relaxed_in": "r²SCAN", "starting_structure": "a calculated one from the Alexandria database"}, "values": {"plasma_frequency_eV": 3.01, "rms_fermi_velocity_1e5_m_per_s": 3.21, "resistivity_times_mean_free_path_1e-16_ohm_m2": 17.8, "lowest_plasma_frequency_eV": 2.92, "highest_plasma_frequency_eV": 3.19, "resistivity_times_mean_free_path_along_best_axis_1e-16_ohm_m2": 15.8, "resistivity_times_mean_free_path_along_worst_axis_1e-16_ohm_m2": 19.1}, "ground_state": {"method": "r²SCAN", "program": "dft", "energy_above_hull_meV_per_atom": 62, "magnetic_order": "none"}, "notes_on_the_results": {"notes": ["The plasma frequency is 2.92 eV in the ab plane and 3.19 along c, with a root mean square of 3.01. On their own k-mesh, these sums have 0.57 states per eV and atom at the Fermi level.", "The resistivity times λ is 19.1 × 10⁻¹⁶ Ω m² in the ab plane and 15.8 along c, with a harmonic mean of 17.8."]}, "run_times": {"this_property": ["r²SCAN single point with band energies, 3 runs (5 atoms, 500 k-points): from 9 s (bands at 100 k-points) to 14 s (bands at 320 k-points) on 4 vCPUs (AMD EPYC), summing to 33 s.", "BoltzTraP2, band interpolation and Boltzmann transport, 2 runs (5 atoms, 5 bands): 5 s (100 irreducible k-points) and 5 s (231 irreducible k-points) on 4 vCPUs (AMD EPYC).", "Together these used 2.9 vCPU-minutes."]}}